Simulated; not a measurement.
{"formula": "Ag3CuS2", "space_group": "I4_1/a", "property": "effective masses", "method": {"name": "r²SCAN without spin–orbit coupling or phonons, as the bare bands' conductivity masses, averaged over each edge's carriers at 300 K", "program": "The DFT code and BoltzTraP2 26.3.1", "known_error": "In our tests against HSE06 with spin–orbit coupling, r²SCAN's mean masses were 8% off for the electrons of 12 semiconductors and 13% off for the holes of nine, which were mostly too light."}, "notes": ["A carrier's mass is the harmonic mean over directions.", "The distance to the next band is the least at one k-point, among the states within 0.1 eV of the edge.", "The remaining notes are on the crystal's structure and ground state.", "A crystal with this formula and space group has been made, but this one began from another, predicted structure, and needn't have the same arrangement of atoms.", "r²SCAN puts Cu's and Ag's filled d levels too high, so such a compound's gap is typically 0.6 to 1.1 eV too narrow, and can close."], "structure": {"origin_choice": 2, "cell": {"a": 9.191, "c": 10.926}, "sites": [["Ag", "8c", 0, 0, 0], ["Ag", "16f", 0.1423, 0.0042, 0.5754], ["Cu", "8e", 0, 0.25, 0.4725], ["S", "16f", 0.0145, 0.4845, 0.7775]], "relaxed_in": "r²SCAN", "starting_structure": "a calculated one from the Alexandria database"}, "values": {"electron_mass_mₑ": 0.5, "electron_masses_by_direction_mₑ": {"in the ab plane": 0.48, "along c": 0.55}, "electron_density_of_states_mass_mₑ": 0.54, "effective_density_of_conduction_states_at_300_K_per_cm3": 9.9e+18, "conduction_bottom_at": "Γ", "distance_to_the_next_conduction_band_eV": 0.0, "hole_mass_mₑ": 1.3, "hole_masses_by_direction_mₑ": {"in the ab plane": 1.2, "along c": 1.4}, "hole_density_of_states_mass_mₑ": 6.3, "effective_density_of_valence_states_at_300_K_per_cm3": 4e+20, "valence_top_at": "Γ", "distance_to_the_next_valence_band_eV": 0.0}, "ground_state": {"method": "r²SCAN", "program": "dft", "energy_above_hull_meV_per_atom": 13, "magnetic_order": "none"}, "run_times": {"this_property": ["r²SCAN single point with band energies, 6 runs (24 atoms, 3×3×3 k-mesh): from 9 s (bands at 21 k-points) to 2.0 min (bands at 320 k-points) on 16 vCPUs, summing to 6.3 min.", "BoltzTraP2, band interpolation and Boltzmann transport (24 atoms, 8 bands, 676 irreducible k-points): 15 s on 4 vCPUs (AMD EPYC).", "Together these used 1.7 vCPU-hours."]}}